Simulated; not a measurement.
{"formula": "Pt3RhTe8", "space_group": "R-3m", "property": "orbital make-up of the electronic states", "method": {"name": "r²SCAN+rVV10, with Löwdin's projections of the states", "program": "our DFT code", "known_error": "In our tests on 61 crystals, our DFT code and VASP agreed within 0.05 eV on a centre and 1 point on a share nine times in ten, but another choice of orbitals often changes a share by 10 to 60% of itself, and typically moves a centre by 0.1 eV, or by 0.3 for an early metal's d and 0.7 for a metal's p."}, "notes": ["Our DFT code projects the states on free atoms' orbitals, made orthogonal by Löwdin's method, and our own script averages over energy, so counts and shares are approximate.", "A shell's centre is the mean energy of the middle 80% of its filled states, over all its element's atoms, and its marks are the means around their 10% and 90% points. Its count includes its share of the bonds, so a formally empty shell has one too.", "Energies are from the Fermi level, and states are counted down to −12 eV, or −17 for Te 5s and Te 5p. A shell may have gaps between its marks, so its centre is a mean and needn't be a level. Weight in a distant band can pull a mark far out, and the centre too.", "Densities of states are of both spins, and are converged to about 5%, except beside narrow peaks and in dips. Those at the Fermi level are averaged over about 0.1 eV, so beside a steep edge they take in its tail.", "The rest of the states lies in shells that aren't named, such as most elements' outer s, or in no orbital, as between the atoms. Most metals' empty p shells aren't projected on, so their neighbours' counts and shares take in part of that weight.", "These states are calculated without spin–orbit coupling, which would split Pt 5d and Te 5p."], "structure": {"cell": {"a": 7.935, "c": 17.825}, "sites": [["Pt", "9d", 0.5, 0, 0.5], ["Rh", "3b", 0, 0, 0.5], ["Te", "6c", 0, 0, 0.2439], ["Te", "18h", 0.1644, 0.8356, 0.5776]], "relaxed_in": "r²SCAN+rVV10", "starting_structure": "a calculated one from the Alexandria database"}, "values": {"filled_shells": {"Pt 5d": {"electrons_per_atom": 8.8, "centre_eV": -4.11, "lower_mark_eV": -5.8, "upper_mark_eV": -2.2}, "Rh 4d": {"electrons_per_atom": 8.3, "centre_eV": -2.67, "lower_mark_eV": -4.9, "upper_mark_eV": -1.1}, "Te 5s": {"electrons_per_atom": 1.9, "centre_eV": -11.57, "lower_mark_eV": -12.8, "upper_mark_eV": -7.0}, "Te 5p": {"electrons_per_atom": 4.1, "centre_eV": -3.25, "lower_mark_eV": -5.8, "upper_mark_eV": -0.7}}, "states_at_the_fermi_level_per_eV_per_atom": 0.27, "mean_states_per_eV_per_atom_in_ranges_from_the_fermi_level": {"−1.5 to 0 eV": 0.62, "−0.3 to 0 eV": 0.38, "0 to 0.3 eV": 0.2, "0 to 1.5 eV": 0.4}, "shares_at_the_fermi_level_percent": {"Te 5p": 84, "Pt 5d": 8, "Rh 4d": 5, "Te 5s": 1, "the rest": 3}, "states_at_the_fermi_level_per_eV_per_atom_of_its_element": {"Pt 5d": 0.085, "Rh 4d": 0.15, "Te 5s": 0.004, "Te 5p": 0.35}}, "ground_state": {"method": "r²SCAN+rVV10", "program": "our DFT code", "energy_above_hull_meV_per_atom": 46, "magnetic_order": "none"}, "notes_on_the_results": {"notes": ["Within 1.5 eV of the Fermi level the density of states, per eV and atom and averaged over about 0.1 eV, is highest (1.00) at −1.20 eV. Within 1.5 eV of the Fermi level it is lowest (0.19) at +0.20 eV.", "The remaining notes are on the crystal's structure and ground state.", "The crystal lies 46 meV per atom above another structure of this formula, one built by analogy with a form of Pd₃RhTe₈, in space group C2/m."]}, "run_times": {"this_property": ["Our DFT code, r²SCAN+rVV10 single point with density of states (12 atoms, 6×6×6 k-mesh, 10×10×10 k-mesh for the density of states): 35 s on 16 vCPUs (Intel Xeon)."]}}